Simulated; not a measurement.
{"formula": "CuZn2(AsO4)2", "space_group": "P-1", "property": "refractive index and optical absorption", "method": {"name": "r²SCAN by independent particles, moved to HSE06's gap, without excitons, local fields, phonons or spin–orbit coupling", "program": "dft", "known_error": "We have no test on magnets, and in our tests on 54 other crystals with direct gaps over 1.2 eV, it missed the refractive index measured below the gap by 3% on average."}, "notes": ["The onsets share the error of HSE06's gap. In our tests on nine magnetic oxides of copper, HSE06's gap was always wider than the measured one, by 1.4 eV on average.", "The remaining notes are on the crystal's structure and ground state.", "r²SCAN can choose the wrong magnetic order, or give one to a crystal that really has none."], "caution": "Some of these results are doubtful; see the notes after them.", "structure": {"cell": {"a": 5.072, "b": 5.303, "c": 6.691, "alpha": 69.67, "beta": 86.9, "gamma": 67.95}, "sites": [["Cu", "1a", 0, 0, 0], ["Zn", "2i", 0.2708, 0.2364, 0.3131], ["As", "2i", 0.3638, 0.3602, 0.7751], ["O", "2i", 0.1318, 0.6984, 0.6518], ["O", "2i", 0.2327, 0.2074, 0.0068], ["O", "2i", 0.3166, 0.6284, 0.1664], ["O", "2i", 0.4094, 0.1541, 0.6217]], "relaxed_in": "r²SCAN", "starting_structure": "a measured one from the Crystallography Open Database"}, "values": {"refractive_index_at_long_wavelengths": 1.8, "electronic_permittivity": 3.24, "refractive_index_at_589_nm": 1.83, "refractive_index_at_589_nm_by_polarisation": {"at 22° from c": 1.76, "at 21° from b": 1.84, "at 47° from a": 1.87}, "birefringence_at_long_wavelengths": 0.1, "birefringence_at_589_nm": 0.113, "abbe_number": 40, "onset_of_direct_absorption_at_1_per_μm_eV": 4.1, "onset_above_band_gap_eV": 0.02, "onset_of_direct_absorption_at_10_per_μm_eV": 4.85, "direct_absorption_at_589_nm_per_μm": 0, "efficiency_of_an_ideal_solar_cell_0.5_μm_thick_by_direct_absorption_percent": 0.0}, "measured": ["Measured: refractive index 1.795 (at 589 nm, least principal value).", "Measured: refractive index 1.842 (at 589 nm, middle principal value)."], "ground_state": {"method": "r²SCAN", "program": "dft", "energy_above_hull_meV_per_atom": 0, "magnetic_order": "antiferromagnetic"}, "notes_on_the_results": {"notes": ["Every transition is moved up by 2.25 eV, which makes the least direct gap 4.09 eV, as in HSE06. That is also its band gap, to within 0.02 eV.", "The transition across r²SCAN's least direct gap is weak: its Kane energy 2|p|²/m is 0.04 eV, as a mean over polarisations. No transition at that point up to 3.0 eV higher has a mean Kane energy of 1 eV.", "Some polarisation reaches 1 per μm at 4.09 eV, but from 4.33 to 4.49 eV none does, and only at 4.62 eV do they all.", "Up to 11 eV, the mean ε₂, smoothed, has peaks of 0.24 at 4.2 eV, 0.93 at 5.1 eV and 2.1 at 8.6 eV.", "The shift exceeds the gap that it corrects, so the strength of the absorption near the edge is uncertain. Where that absorption is strong, the index is uncertain too, even at long wavelengths. In a magnet one shift for all transitions is crude, and those within an ion's own shell, which colour many such crystals, are missing. Local fields, which are strong in a molecule or a molecular ion, would lower the index most along its bonds, and can halve the birefringence.", "A weaker band lies below the main absorption, and the onset at 1 per μm may be either's.", "The remaining notes are on the crystal's structure and ground state.", "Without a U, the gap in r²SCAN of a compound with moments on an open d shell can be several times too narrow."]}, "run_times": {"this_property": ["HSE06 single point with band energies (26 atoms, 24 k-points, bands at 1 k-point, spin-polarised): 2.8 min on 16 vCPUs (AMD EPYC).", "r²SCAN single point with independent-particle optics, 2 runs (26 atoms, 160 k-points, spin-polarised): 38 s (1 k-point for the optics, 36 empty bands) and 9.8 min (71 empty bands) on 16 vCPUs (AMD EPYC).", "Together these used 3.5 vCPU-hours."]}}